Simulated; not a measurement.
{"formula": "NiRhSi", "space_group": "Pnma", "property": "electric field gradients and quadrupole couplings", "method": {"name": "r²SCAN", "program": "our DFT code", "known_error": "In our tests on 74 crystals, 83 quadrupole couplings of various elements lay typically 10% from the measured ones, and within 25% four times in five, though small ones can be far off."}, "notes": ["The gradients are for atoms at rest. Vzz is the tensor's principal value of largest size. A coupling is the size of eQVzz/h, for the isotope's tabulated quadrupole moment Q (Stone, IAEA, INDC(NDS)-0833, 2021).", "The gradient at Ni is less sure than the known error says. In our repeats of gradients over 0.3 × 10²¹ V/m² that passed our other checks, our DFT code's and VASP's sizes differed by over a quarter at 17 of 48 sites of Ni and 12 of 44 of Ir, against 4% of all others."], "caution": "Some of these results are doubtful; see the notes after them.", "structure": {"cell": {"a": 5.638, "b": 3.638, "c": 6.97}, "sites": [["Ni", "4c", 0.1425, 0.25, 0.0569], ["Rh", "4c", 0.0371, 0.25, 0.6765], ["Si", "4c", 0.2508, 0.25, 0.3721]], "relaxed_in": "r²SCAN", "starting_structure": "a guess, made by putting other elements into another crystal's structure, and relaxing or resizing it with learned potentials"}, "values": {"sites": {"Ni": {"Vzz_1e21_V_per_m2": 1.04, "asymmetry": 0.34, "Vzz_axis": "at 22° to its shortest bond (to Si)", "isotope": "61Ni", "quadrupole_coupling_size_MHz": 4.07, "highest_NQR_line_MHz": 2.07}, "Rh": {"Vzz_1e21_V_per_m2": -3.72, "asymmetry": 0.41}, "Si": {"Vzz_1e21_V_per_m2": 1.19, "asymmetry": 0.24}}}, "ground_state": {"method": "r²SCAN", "program": "our DFT code", "energy_above_hull_meV_per_atom": 0, "magnetic_order": "none"}, "notes_on_the_results": {"notes": ["By Löwdin's projections, Ni's d orbitals hold 8.90 electrons, and dxy + dx²−y² − (dxz + dyz)/2 − dz² is +0.02, with z along the axis of Vzz. These counts move charge from anions to cations, so they compare only between sites with like neighbours, and to about 0.03 electron. A positive imbalance makes Vzz more positive, but uneven p orbitals, which aren't counted, often outweigh it.", "At Rh and Si, a coarser mesh of k-points may change the gradient by up to a quarter, or by 0.04 × 10²¹ V/m² where it is small.", "The remaining notes are on the crystal's structure and ground state.", "Learned potentials relaxed some other structures of this formula and put them higher, and DFT didn't calculate them, so one may still be lower."]}, "run_times": {"this_property": ["Our DFT code, r²SCAN single point with electric field gradients (12 atoms, 1,344 k-points): 17 s on 16 vCPUs (AMD EPYC).", "Our DFT code, r²SCAN single point with electric field gradients (12 atoms, 600 k-points): 31 s on 4 vCPUs (AMD EPYC).", "Our DFT code, r²SCAN single point (12 atoms, 600 k-points): 42 s on 4 vCPUs (AMD EPYC).", "Together these used 9.4 vCPU-minutes."]}}